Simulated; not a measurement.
{"material": "amorphous SiO₂/largely crystalline HfO₂ with an oxide layer of Gd, at 3.6×10¹⁴ cations/cm²", "family": "thinner and thicker dipole layers between amorphous silica and largely crystalline hafnia", "design": {"dopant": "Gd", "codopant": null, "share": 50, "cations": 4}, "added_cations_1e14_per_cm2": {"Gd": 3.63}, "method": "Learned potentials made this structure. NEP89 quenched the two films, and PET-MAD relaxed them, and then, with every mass set to 25 u, melted the middle of the stack at 5000 K, held it at 3200 K for 4.5 ps, cooled it to 1400 K in 9 ps and then to 100 K, and relaxed it. r²SCAN in VASP at 420 eV (PAW, Γ point, dipole correction) then relaxed it for up to 12 steps, towards 0.12 eV/Å. Atoms tagged 0 stayed where the potentials put them, and those tagged 2 moved as one body. A threshold shift is the vacuum step of a blank, which is the same stack with a layer of HfO₂, less this stack's. The learned potential is poor for open 4f shells, so it melted Y in place of Gd, and only the DFT relaxation tells the two apart. There Gd is trivalent, with its 4f electrons held in the core, so their levels are left out of the gap. Our DFT code has no PAW file of Eu, Gd or Yb with 4f in the core, so VASP calculated these cells. The undoped ones are our DFT code's. The blank's layer has as many cations as this one. What HSE06 adds to the blank is taken from a blank with eight. No cell was tested for whether bonds still join the silica to the hafnia.", "check_against_measurements": "At this dose the method failed its check. With La, Al and Y, mean shifts from the blank were 0.165 V off, where predicting no shift gives 0.166, though the three came out in the measured order. From the stack with no layer, which wasn't the check's zero, they were 0.05 V off. The measured values were interpolated or scaled from other doses, and the other elements and quantities are unchecked at this one. Measured with Gd alone, in other stacks: about −0.35 V from a cap of unknown dose, though +0.11 V without the gate's silicon overlayer (Caraveo-Frescas et al., Applied Physics Letters, 2012).", "limits": "There is no silicon channel, gate metal or fixed charge, and the layer was put at the interface by hand. The potentials have no explicit long-range electrostatics. PET-MAD's energies favour large dipoles more than r²SCAN's do, so it probably exaggerates differences between layers. The slab's free faces can set its gap. The melt's height is fixed by an assumed volume for each oxide, which the added thickness mostly repeats.", "note": "This is one small glass. Its step scatters from glass to glass by 0.6 to 1.2 V, depending on the layer, so only the mean of many is a prediction. A state's shares are of its weight inside VASP's PAW spheres, and another division would give other shares.", "zero_of_the_shifts": "The blank only adds HfO₂ to HfO₂, which should shift nothing, yet its vacuum step lies 0.21 ± 0.05 V from that of the stack with no layer, for an unknown cause. So the zero of these shifts is unsure by about that much, and those from the blank were mostly more negative than the measured ones.", "threshold_shift_of_all_cells_V": {"mean": -0.266, "standard_error": 0.08, "cells": 127, "mean_from_the_stack_with_no_layer": -0.051}, "r2SCAN": {"vacuum_step_hafnia_less_silica_eV": -0.582, "slab_gap_eV": 4.084, "highest_filled_state_shares": {"O": 0.95, "Si": 0.0, "Hf": 0.05, "Gd": 0.0}, "lowest_empty_state_shares": {"O": 0.2, "Si": 0.01, "Hf": 0.61, "Gd": 0.18}, "threshold_shift_V": -0.667, "largest_force_left_eV_per_angstrom": 0.356, "dopants": {"Gd": {"effective_coordination_number": 5.13, "oxygen_bond_angstrom": 2.282, "share_of_its_oxygens_on_Si": 0.63, "share_of_its_oxygens_on_Hf": 0.58}}, "Si_O_Si_bridges": 41, "oxygens_on_one_Si": 14, "O_O_bonds": 0}, "structure_from_the_learned_potentials": {"cell_angstrom": [10.5, 10.5, 28.0], "elements": "O O O O O O O O O O Si O O Si O Si O Si Si Si O O Si O Si Si O O O O O O O O O Si Si Si Si O O O O Si Si Si Si O O O O O O Si O Si Si Si O Si Si O O O Si O O O O O O O Hf O O Hf O O O Hf Hf O Hf O Hf Hf Hf Hf O Hf O O Hf O O O Hf Hf Hf O O O O O O O O O O O O Hf Hf O Hf Hf O O O Hf O O Hf O O O O O Hf O O O O O O Hf O O Hf O O O O Hf Gd O O Gd Gd O Gd O O O", "tags": "0000001010011001100101110011100000010111111100110101001010111010101111111112112222111122112121221122222111122212112212111111212121221221221122221111111111", "positions_angstrom": [[5.554, 1.892, 6.3], [6.562, 4.452, 5.792], [10.26, 9.547, 7.737], [0.335, 1.472, 8.856], [4.855, 10.169, 7.664], [3.696, 0.195, 5.324], [0.136, 6.34, 12.954], [0.95, 10.071, 5.41], [0.732, 9.396, 12.806], [6.982, 8.707, 7.765], [5.445, 3.518, 6.594], [1.75, 9.026, 15.174], [4.677, 0.64, 11.477], [2.313, 3.588, 6.228], [0.058, 5.784, 8.003], [3.364, 7.625, 9.59], [3.062, 6.677, 13.551], [0.138, 5.9, 6.388], [1.889, 1.726, 8.46], [4.099, 7.129, 12.411], [4.656, 7.613, 8.569], [1.98, 7.193, 8.939], [0.559, 9.844, 14.421], [8.003, 3.798, 9.733], [2.177, 0.62, 5.784], [10.296, 10.442, 9.066], [7.173, 4.371, 12.201], [2.215, 1.001, 12.049], [7.8, 1.956, 11.541], [8.821, 9.131, 5.706], [3.919, 3.954, 6.136], [5.776, 3.847, 8.184], [0.394, 7.495, 6.038], [2.238, 0.575, 7.392], [6.264, 9.827, 5.524], [4.715, 9.609, 11.066], [7.304, 8.705, 6.152], [3.452, 1.691, 11.21], [0.598, 6.402, 9.411], [10.056, 7.913, 17.247], [8.855, 0.02, 9.873], [6.241, 5.657, 10.146], [3.394, 9.15, 10.22], [0.443, 4.966, 12.078], [7.601, 5.665, 6.234], [6.919, 4.729, 8.988], [8.61, 0.572, 11.423], [4.786, 8.604, 12.364], [7.612, 5.646, 7.856], [3.586, 6.722, 10.933], [9.173, 5.46, 5.787], [10.115, 1.038, 11.9], [2.057, 3.175, 7.775], [10.387, 9.056, 6.194], [0.817, 9.891, 10.254], [5.102, 0.3, 6.18], [6.632, 5.819, 11.718], [5.566, 8.991, 8.53], [1.045, 5.33, 10.591], [0.926, 0.126, 11.702], [8.223, 3.5, 11.319], [7.103, 7.134, 5.697], [5.285, 6.004, 12.685], [1.957, 2.213, 5.361], [9.149, 4.894, 15.334], [1.336, 4.87, 5.878], [5.953, 9.388, 10.053], [7.506, 7.086, 12.03], [1.466, 4.136, 13.056], [10.009, 7.354, 10.08], [2.933, 1.668, 9.682], [8.044, 9.916, 12.399], [4.258, 3.078, 16.528], [9.277, 4.28, 18.488], [5.152, 4.431, 15.147], [1.337, 7.129, 21.144], [3.455, 4.285, 17.822], [6.697, 7.756, 16.169], [8.336, 5.764, 22.62], [10.087, 4.464, 22.249], [4.839, 1.88, 21.147], [4.839, 5.761, 22.616], [10.008, 6.246, 18.306], [9.649, 3.703, 14.415], [0.908, 2.822, 14.76], [7.292, 3.993, 18.35], [6.585, 9.713, 22.246], [6.59, 4.468, 22.247], [2.863, 3.258, 15.043], [6.544, 5.744, 15.697], [6.585, 8.241, 20.854], [10.383, 5.606, 16.163], [1.336, 1.879, 21.148], [1.364, 6.625, 18.946], [1.336, 8.569, 22.669], [8.335, 0.511, 22.624], [3.606, 9.179, 16.388], [10.194, 2.336, 18.261], [10.085, 9.715, 22.247], [3.088, 2.99, 20.863], [10.087, 2.991, 20.861], [8.334, 8.57, 22.666], [4.84, 3.321, 22.673], [4.796, 9.594, 14.899], [5.225, 9.523, 17.776], [4.749, 7.206, 19.052], [3.616, 1.165, 16.708], [4.833, 0.511, 22.619], [10.087, 8.24, 20.857], [3.087, 8.242, 20.857], [10.169, 0.558, 17.442], [8.336, 7.129, 21.142], [3.209, 6.137, 18.393], [9.599, 9.281, 14.863], [4.836, 7.129, 21.142], [3.088, 4.464, 22.249], [1.464, 1.945, 19.061], [1.338, 5.76, 22.617], [6.216, 5.627, 17.681], [6.501, 7.833, 18.228], [8.237, 6.909, 18.988], [4.83, 1.504, 19.08], [9.106, 9.596, 16.936], [3.151, 7.11, 16.564], [8.338, 3.322, 22.674], [6.159, 2.683, 17.303], [10.084, 5.712, 20.661], [8.199, 5.99, 14.591], [8.337, 1.878, 21.149], [2.442, 9.527, 17.99], [1.336, 3.318, 22.676], [3.079, 0.463, 20.662], [8.12, 1.999, 18.89], [3.087, 5.714, 20.663], [10.082, 0.462, 20.664], [2.992, 0.737, 18.596], [4.836, 8.569, 22.67], [6.584, 0.463, 20.663], [6.503, 0.65, 18.153], [0.751, 0.908, 14.52], [1.334, 0.51, 22.621], [6.588, 5.713, 20.659], [6.59, 2.991, 20.86], [3.085, 9.716, 22.247], [3.708, 4.352, 13.368], [0.534, 3.015, 16.658], [9.695, 3.986, 11.722], [9.39, 7.963, 11.972], [1.361, 6.887, 15.004], [3.937, 3.083, 11.747], [6.804, 9.501, 14.515], [7.39, 0.173, 16.228], [7.736, 9.479, 18.47], [7.954, 4.37, 16.372]]}, "structure_after_r2SCAN": {"cell_angstrom": [10.5, 10.5, 28.0], "elements": "O O O O O O O O O O Si O O Si O Si O Si Si Si O O Si O Si Si O O O O O O O O O Si Si Si Si O O O O Si Si Si Si O O O O O O Si O Si Si Si O Si Si O O O Si O O O O O O O Hf O O Hf O O O Hf Hf O Hf O Hf Hf Hf Hf O Hf O O Hf O O O Hf Hf Hf O O O O O O O O O O O O Hf Hf O Hf Hf O O O Hf O O Hf O O O O O Hf O O O O O O Hf O O Hf O O O O Hf Gd O O Gd Gd O Gd O O O", "tags": "0000001010011001100101110011100000010111111100110101001010111010101111111112112222111122112121221122222111122212112212111111212121221221221122221111111111", "positions_angstrom": [[5.554, 1.892, 6.3], [6.562, 4.452, 5.792], [10.26, 9.547, 7.737], [0.335, 1.472, 8.856], [4.855, 10.169, 7.664], [3.696, 0.195, 5.324], [0.045, 6.055, 12.833], [0.95, 10.071, 5.41], [1.118, 9.083, 12.619], [6.982, 8.707, 7.765], [5.445, 3.518, 6.594], [1.952, 8.374, 15.112], [4.549, 0.529, 11.571], [2.313, 3.588, 6.228], [0.058, 5.784, 8.003], [3.376, 7.546, 9.594], [2.981, 6.448, 13.426], [0.138, 5.9, 6.388], [1.889, 1.726, 8.46], [4.081, 6.962, 12.395], [4.656, 7.613, 8.569], [1.994, 7.104, 8.953], [0.886, 9.233, 14.278], [7.951, 3.704, 9.687], [2.177, 0.62, 5.784], [10.296, 10.442, 9.066], [7.238, 4.244, 12.163], [2.09, 1.075, 12.032], [7.815, 1.806, 11.505], [8.821, 9.131, 5.706], [3.919, 3.954, 6.136], [5.776, 3.847, 8.184], [0.394, 7.495, 6.038], [2.238, 0.575, 7.392], [6.264, 9.827, 5.524], [4.678, 9.528, 11.071], [7.304, 8.705, 6.152], [3.413, 1.646, 11.207], [0.636, 6.296, 9.423], [10.18, 6.949, 16.817], [8.855, -0.023, 9.846], [6.387, 5.706, 10.199], [3.353, 9.061, 10.246], [0.469, 4.71, 12.0], [7.601, 5.665, 6.234], [6.919, 4.729, 8.988], [8.556, 0.384, 11.428], [4.847, 8.426, 12.272], [7.612, 5.646, 7.856], [3.655, 6.594, 10.876], [9.173, 5.46, 5.787], [10.061, 0.635, 12.048], [2.057, 3.175, 7.775], [10.387, 9.056, 6.194], [0.85, 9.864, 10.186], [5.102, 0.3, 6.18], [6.685, 5.717, 11.804], [5.566, 8.991, 8.53], [1.08, 5.155, 10.534], [0.981, -0.046, 11.688], [8.236, 3.339, 11.248], [7.103, 7.134, 5.697], [5.301, 5.856, 12.706], [1.957, 2.213, 5.361], [9.236, 3.93, 15.165], [1.336, 4.87, 5.878], [5.92, 9.429, 10.044], [7.53, 6.948, 12.372], [1.428, 3.929, 13.088], [10.023, 7.226, 10.085], [2.93, 1.6, 9.671], [7.917, 9.688, 12.29], [4.389, 2.227, 16.203], [9.34, 3.352, 18.259], [5.291, 3.713, 14.958], [1.452, 6.16, 20.849], [3.635, 3.336, 17.592], [6.84, 6.887, 16.018], [8.452, 4.794, 22.325], [10.202, 3.495, 21.954], [4.955, 0.911, 20.852], [4.955, 4.792, 22.322], [10.103, 5.287, 18.044], [9.695, 2.803, 14.159], [1.04, 2.177, 14.572], [7.377, 3.019, 18.097], [6.7, 8.744, 21.951], [6.705, 3.498, 21.952], [2.991, 2.572, 14.77], [6.725, 4.915, 15.547], [6.701, 7.271, 20.56], [10.492, 4.573, 16.022], [1.451, 0.909, 20.854], [1.446, 5.669, 18.674], [1.451, 7.6, 22.374], [8.45, -0.458, 22.329], [3.675, 8.103, 16.262], [10.285, 1.392, 18.001], [10.2, 8.746, 21.952], [3.203, 2.021, 20.568], [10.202, 2.021, 20.566], [8.449, 7.601, 22.372], [4.956, 2.351, 22.379], [4.836, 8.57, 14.8], [5.366, 8.599, 17.592], [4.841, 6.243, 18.761], [3.726, 0.372, 16.451], [4.949, -0.458, 22.324], [10.202, 7.271, 20.562], [3.202, 7.272, 20.562], [10.233, -0.36, 17.127], [8.452, 6.159, 20.847], [3.298, 5.156, 18.168], [9.96, 8.438, 14.504], [4.951, 6.16, 20.848], [3.203, 3.495, 21.954], [1.546, 1.009, 18.79], [1.453, 4.79, 22.323], [6.423, 4.727, 17.499], [6.62, 6.941, 18.049], [8.403, 6.05, 18.718], [4.976, 0.572, 18.82], [9.167, 8.683, 16.638], [3.157, 6.13, 16.367], [8.453, 2.352, 22.379], [6.253, 1.74, 17.019], [10.2, 4.742, 20.367], [8.424, 5.183, 14.532], [8.452, 0.909, 20.854], [2.599, 8.64, 17.829], [1.452, 2.349, 22.382], [3.195, -0.507, 20.368], [8.221, 1.053, 18.614], [3.202, 4.744, 20.368], [10.198, -0.507, 20.369], [3.128, -0.101, 18.3], [4.952, 7.6, 22.375], [6.699, -0.506, 20.368], [6.61, -0.278, 17.867], [0.903, 0.273, 14.504], [1.449, -0.459, 22.326], [6.704, 4.744, 20.364], [6.705, 2.022, 20.565], [3.201, 8.747, 21.952], [3.681, 4.181, 13.401], [0.654, 2.146, 16.462], [9.753, 3.719, 11.585], [9.488, 7.849, 12.007], [0.975, 6.312, 14.917], [3.947, 3.045, 11.662], [6.779, 8.617, 14.162], [7.511, -0.77, 15.943], [7.892, 8.582, 18.191], [8.022, 3.376, 16.129]]}, "run_times": ["melt and quench of 2 cells with the learned potential PET-MAD, 64 runs (154 atoms): 1,945 to 4,539 s each on 4 vCPUs (AMD EPYC, Intel Xeon).", "r²SCAN relaxation in VASP, 128 runs (154 atoms): 628 to 22,147 s each on 16 vCPUs (AMD EPYC, Intel Xeon).", "HSE06 single point in VASP, 4 runs (154 atoms): 990 to 1,889 s each on 16 vCPUs (AMD EPYC)."]}